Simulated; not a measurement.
{"fragment": "H", "formula": "H", "covered_by": "CH3*, 8 in the cell, or 6.8 a nm²", "face": "CoSi(100)", "about": "Part of a network of reactions for the thermal atomic layer deposition of CoSi on itself. The slab was cut from the crystal at rev-vdW-DF2's lattice (a = 4.419 Å), and is 7.5 Å thick, with its lowest 50% of atoms held and Co and Si outermost. In rev-vdW-DF2 it had the lowest surface energy, by only 1 to 3%, of 29 endings of 6 low-index faces that aren't polar, each in its smallest cell, at chemical potentials midway between those of the film's equilibria with its two neighbouring solids. In rev-vdW-DF2's tests of this slab with Cl, CO and an adatom, a finer k-mesh than the energies' moved an energy of adsorption by up to 0.008 eV (0.5%), a wider cell (where the site was the same) by 0.005 eV (0.3%), and more held layers by 0.01 eV (0.7%), where the percentages are of those energies' mean size. The clean slab has no moment in rev-vdW-DF2, but r²SCAN+rVV10 has a magnetic state that is 20 meV an atom lower, which isn't used.", "method": "Plane-wave PAW DFT in our DFT code. rev-vdW-DF2 made the structures and vibrations, from starts that learned potentials proposed, and r²SCAN+rVV10, optB88-vdW and RPBE are single points on those structures. optB88-vdW is close kin to rev-vdW-DF2, so their agreement shows little. RPBE has no dispersion, so it binds large fragments too weakly, to the slab and to each other. A star marks what is adsorbed. Energies are electronic, with no zero-point energy unless they say so. PET-MAD ran with D3 dispersion. The slab is Co48Si48, with its lowest 48 atoms held, in a cell of 1.17 nm² by 22.5 Å, with a dipole correction. Its k-mesh is 2×2 shifted for structures and 3×3 for energies, which are extrapolated from a Gaussian smearing of 0.2 eV. Each energy had a search for lower electronic states. rev-vdW-DF2's also tested for a magnet, and the other methods have spin only where it found one. In a bond or a structure the slab's atoms are marked (s) and the layer's (l), and z is from the slab's highest atom under the layer alone. Atoms count as bonded within 1.22 times the sum of their covalent radii plus 0.1 Å, and hollows of different stacking aren't told apart. Wavenumbers are with the slab held still, so by the reduced mass the stretch of a bond to one of its atoms is too low, by up to about half where that atom is much the lighter. The layer is held still too, so the stretch of a heavy atom's bond to one of its light atoms can be several times too low. The layer's copies are spectators, and whatever the equation names is added to them. Every structure has that same count, which stay whole on the slab but are arranged anew, and its energy is taken against the layer alone, as its own search arranged it, which needn't be the lowest way. What is added can squeeze the spectators into the rest of a small cell, which can cost more than on a wide face at this coverage. Only a metal atom that is added, bare or in a complex, may bond to spectators, and not if one of its ligands is their like. Any other bond to one counts as another species, and so as another step. Whether such a layer would form, or last at a process's temperature, isn't tested here.", "the_layer_alone_in_rev-vdW-DF2": {"copies_by_their_bonds": {"C to 1 Co and 1 Si; H to 1 Co": 4, "C to 1 Co": 2, "C to 1 Si": 2}}, "known_errors": ["Against 9 binding energies of H, O and small molecules on Ru, Rh and Ir, derived from measurements, the mean absolute error was 0.33 eV (29% of the mean size) in rev-vdW-DF2, 0.49 (43%) in r²SCAN+rVV10, 0.33 (29%) in optB88-vdW and 0.29 (25%) in RPBE. In rev-vdW-DF2, all of them were too strong. RPBE's error is mostly that of NH₃ and two alkanes, which it binds too weakly or not at all. In rev-vdW-DF2, 7 differences between them of over 0.2 eV (0.61 on average) were 25% off, and 100% had the right sign. So rev-vdW-DF2 missed our pass mark (0.2 eV and 25%, with differences under 50% off and 85% right in sign). Trends between faces are barely tested. No measured case had a halogen, a precursor or a large ligand, or was on Mo or a compound.", "That check is of clean faces. Among spectators only two values were checked, water's binding among O on Ru and CO's barrier to burning among O on Rh (with 0.44 of a layer, against the measured 0.5), and the mean absolute error was 0.18 eV (20% of the mean size) in rev-vdW-DF2, 0.33 (37%) in r²SCAN+rVV10, 0.18 (21%) in optB88-vdW and 0.27 (30%) in RPBE. These are too few for a pass.", "A lower arrangement may exist. A fragment that is no step's reactant has seldom had such a start.", "Of 161 random states and tops on covered faces, a search twice as long from another seed found one lower by over 0.1 eV for 29 (18%), by 1.12 eV at most, and only a higher one for 25. It found one for 1 of the 2 that had none.", "In 14 random cases with no spin in the narrower cells, VASP's r²SCAN+rVV10 gave the saddles' heights over their two ends within 0.008 eV of this program's on average (1.0% of their mean size), and 0.04 eV at worst."], "search": "The learned potential PET-MAD relaxed 68 starts, and then 32 changes to the lowest. Some were set aside, as it bonded to a spectator (6 starts); a spectator rose out of contact with the slab (2 starts). Another learned potential relaxed the lowest again. DFT relaxed 5 of the proposed structures.", "reaction": "0.5 H2(g) → H*", "its_energy_eV": {"covered": {"rev-vdW-DF2": -0.26, "r²SCAN+rVV10": -0.35, "optB88-vdW": -0.21, "RPBE": -0.14, "range": "0.21 eV, 87% of their mean size (0.14 eV without RPBE)", "signs": "agree"}, "clean": {"rev-vdW-DF2": -0.22, "r²SCAN+rVV10": -0.29, "optB88-vdW": -0.19, "RPBE": -0.12}}, "rise_from_the_clean_face_eV": {"rev-vdW-DF2": -0.04, "r²SCAN+rVV10": -0.07, "optB88-vdW": -0.01, "RPBE": -0.02, "range": "0.06 eV, of values near zero (0.06 eV without RPBE)", "signs": "too near zero to tell"}, "in_rev-vdW-DF2": {"bonded": "H to 2 Co", "bonded_on_the_clean_face": "H to 1 Co and 1 Si", "bonds_to_the_slab_Å": {"H1–Co(s)": [1.61, 1.78]}, "bader_charge_e": -0.26, "work_function_eV": {"the_layer_alone": 4.32, "with_it": 4.32}, "wavenumbers_cm-1": "548 812 1379", "to_the_nearest_spectators_Å": ["H1–H(l) 2.22", "H1–H(l) 2.84", "H1–C(l) 2.86"], "structure_Å": "H1 0.00 0.00 0.37; Co(s) -0.24 1.03 -1.06; Co(s) 0.38 -1.42 -0.30; H(l) 0.40 -1.86 1.51; H(l) -1.56 1.68 2.03; C(l) -2.25 -1.00 1.81"}, "run_times": ["a search for a fragment's layers with the learned potential PET-MAD (168 atoms): 8,293 s on 16 vCPUs (AMD EPYC).", "anneals by molecular dynamics, and relaxations with a learned potential, and not DFT (128 atoms): 125 s on one shared H100.", "relaxations with a learned potential, and not DFT, 2 runs (128 to 129 atoms): 2 s each on one shared H100.", "rev-vdW-DF2 relaxation of a slab in our DFT code, 10 runs (128 to 129 atoms): 62 to 281 s each on 16 vCPUs (AMD EPYC, Intel Xeon).", "rev-vdW-DF2 single point on a slab in our DFT code, with a search for lower electronic states, 4 runs (128 to 129 atoms): 31 to 1,239 s each on 16 vCPUs (AMD EPYC, Intel Xeon).", "a search for a fragment's poses with the learned potential PET-MAD (97 atoms): 80 s on 16 vCPUs (AMD EPYC).", "a search for a fragment's poses among spectators with the learned potential PET-MAD (129 atoms): 619 s on 16 vCPUs (Intel Xeon).", "r²SCAN+rVV10 single point on a slab in our DFT code, with a search for lower electronic states, 2 runs (128 to 129 atoms): 210 to 500 s each on 16 vCPUs (AMD EPYC, Intel Xeon).", "optB88-vdW single point on a slab in our DFT code, with a search for lower electronic states, 2 runs (128 to 129 atoms): 53 to 61 s each on 16 vCPUs (AMD EPYC).", "RPBE single point on a slab in our DFT code, with a search for lower electronic states, 2 runs (128 to 129 atoms): 45 to 62 s each on 16 vCPUs (AMD EPYC).", "rev-vdW-DF2 force constants of an adsorbate by finite differences in our DFT code (129 atoms): 298 s on 16 vCPUs (Intel Xeon)."]}